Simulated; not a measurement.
{"formula": "Nb4MoS8", "space_group": "P6_3/mmc", "property": "relaxed structure and formation energy", "method": {"name": "r²SCAN", "program": "dft", "known_error": "On compounds other than oxides and halides in our tests, it missed measured formation enthalpies by 0.06 eV per atom and volumes by 1.6% on average. Its competing phases and elements may have used any of our builds. Put on one zero, their energies agreed within 0.13 meV per atom in nine of ten, but about one magnetic run in fifty ended in another state."}, "notes": ["A learned potential took the relaxation's first steps, and DFT finished it. No distortion of lower symmetry was looked for, except any that an order of spins or orbitals brings, so the crystal may be unstable against one.", "The hull is built from a list of measured and predicted phases of these elements, in the same method. Most of those were relaxed by a learned potential and then loosely by DFT, which in a few left the potential's cell as it was.", "In our tests the cohesive energies of 22 transition metals missed by 0.4 eV per atom on average, and a compound carries its elements' errors in proportion.", "The states at the Fermi level are averaged over about 0.1 eV.", "A label such as Nb1 counts that element's sites, in the structure's order.", "The formation energy is relative to bcc Nb, bcc Mo and orthorhombic S₈.", "Our list of phases has no other structure of this formula, so none was compared.", "r²SCAN can give a metal moments that are too large, or that the real one lacks, and can choose the wrong order."], "structure": {"cell": {"a": 6.693, "c": 12.328}, "sites": [["Nb", "2b", 0, 0, 0.25], ["Nb", "6h", 0.4937, 0.9874, 0.25], ["Mo", "2a", 0, 0, 0], ["S", "4f", "1/3", "2/3", 0.1204], ["S", "12k", 0.1672, 0.3344, 0.6236]], "relaxed_in": "r²SCAN", "before_relaxation": {"source": "a guess, made by putting other elements into another crystal's structure, and relaxing or resizing it with learned potentials", "space_group": "P6_3/mmc", "cell": {"a": 6.659, "c": 12.329}, "sites": [["Nb", "2b", 0, 0, 0.25], ["Nb", "6h", 0.4961, 0.9922, 0.25], ["Mo", "2a", 0, 0, 0], ["S", "4f", "1/3", "2/3", 0.1222], ["S", "12k", 0.1651, 0.3302, 0.6217]]}}, "values": {"formation_energy_eV_per_atom": -1.249, "energy_above_hull_meV_per_atom": 9, "cohesive_energy_eV_per_atom": 5.48, "band_gap_eV": 0.0, "states_at_fermi_level_per_eV_per_atom": 0.13, "unenhanced_sommerfeld_coefficient_mJ_per_K2_per_mol_of_atoms": 0.31, "density_g_per_cm3": 5.03, "volume_Å3_per_atom": 18.39, "magnetic_order": "antiferromagnetic", "kind_of_order_is_decided_in_this_method": true, "net_moment_μB_per_formula_unit": 0.0, "dimensions_of_bonding": 3, "is_polar": false, "nearest_neighbours_Å": {"Nb–S": 2.45, "Mo–S": 2.47}, "neighbours": {"Nb1": "6 S at 2.49 Å, 2 Mo at 3.08 Å and 6 Nb at 3.35 Å [NbS₆ trigonal prism]", "Nb2": "6 S (2 at 2.45 and 4 at 2.51 Å) and 6 Nb (2 at 3.22, 2 at 3.35 and 2 at 3.47 Å) [NbS₆ trigonal prism]", "Mo": "6 S at 2.47 Å and 2 Nb at 3.08 Å [MoS₆ octahedron, angles 86 to 94°]", "S1": "3 Nb at 2.45 Å", "S2": "1 Mo at 2.47 Å and 3 Nb (1 at 2.49 and 2 at 2.51 Å)"}, "lowest_mixture_of_other_formulas": [{"formula": "Nb2S3", "space_group": "P6_322", "share_of_atoms": 0.769, "formation_energy_eV_per_atom": -1.341, "structure_is_from": "our own calculations"}, {"formula": "MoS2", "space_group": "P6_3/mmc", "share_of_atoms": 0.231, "formation_energy_eV_per_atom": -0.977, "structure_is_from": "the Materials Project"}], "energy_above_that_mixture_meV_per_atom": 9}, "notes_on_the_results": {"notes": ["Through its 6 S, Nb1 shares faces with 2 Mo, and edges with 6 Nb. Through its 6 S, Nb2 shares edges with 6 Nb, and corners with 4 Mo. Through its 6 S, Mo shares faces with 2 Nb, and corners with 12 Nb.", "The relaxed crystal is itself among the listed phases, one built by analogy with a form of CrNb₄S₈."]}, "run_times": {"relaxation_and_ground_state": ["The learned potential PET-MAD, first guess at the structure, which DFT may not use (26 atoms): 12 s on 4 vCPUs (Intel Xeon).", "r²SCAN single point (26 atoms, 32 k-points, spin-polarised): 41 s on 4 vCPUs (Intel Xeon).", "r²SCAN single point, 9 runs: from 13 s (26 atoms, 144 k-points, light settings) to 89 s (52 atoms, 72 k-points, spin-polarised, light settings) on 16 vCPUs (Intel Xeon), summing to 7.0 min.", "r²SCAN relaxation (26 atoms, 108 k-points, spin-polarised, 6 steps): 26 s on 16 vCPUs (Intel Xeon).", "r²SCAN single point with band energies (52 atoms, 128 k-points, bands at 68 k-points, spin-polarised): 2.9 min on 16 vCPUs (Intel Xeon).", "Together these used 2.8 vCPU-hours."]}}